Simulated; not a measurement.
{"formula": "Li2AgNiF6", "space_group": "P1", "property": "band gap", "method": {"name": "HSE06, without phonons or spin–orbit coupling", "program": "dft", "known_error": "In our tests on 44 magnetic insulators of 3d metals, HSE06 missed the measured gap, mostly an edge of absorption, by 0.7 eV on average, and was usually too wide."}, "notes": ["The least direct gap is taken within one spin.", "HSE06's band edges were sought on its k-mesh, at points where the ground state's bands lie at or near their edges, and where its own levels pointed to a narrower gap. So a place that symmetry doesn't fix is usually taken from those bands, and is only rough.", "Coordinates of k are in the reciprocal axes of the conventional cell.", "The remaining notes are on the crystal's structure and ground state.", "r²SCAN+U can choose the wrong magnetic order, or give one to a crystal that really has none."], "caution": "The crystal's structure or ground state is in some doubt; see the notes after the results.", "values": {"band_gap_eV": 2.25, "gap_type": "indirect", "valence_top_at": "Γ", "conduction_bottom_at": "zone-boundary point k = (0, 0.5, 0.5)", "least_direct_gap_eV": 2.48, "least_direct_gap_at": "near k = (0.06, 0.28, 0.43)", "sizes_of_the_largest_moments_within_atomic_spheres_μB": {"Ni": 1.74, "Ag": 0.62}}, "structure": {"cell": {"a": 5.078, "b": 5.272, "c": 5.425, "alpha": 65.27, "beta": 89.72, "gamma": 61.13}, "sites": [["Li", "1a", 0, 0, 0], ["Li", "1a", 0.478, 0.9777, 0.5226], ["Ag", "1a", 0.7149, 0.5459, 0.1436], ["Ni", "1a", 0.208, 0.5513, 0.6262], ["F", "1a", 0.1615, 0.9754, 0.3546], ["F", "1a", 0.2652, 0.1071, 0.8032], ["F", "1a", 0.4375, 0.3913, 0.3718], ["F", "1a", 0.6082, 0.4111, 0.8565], ["F", "1a", 0.8026, 0.7425, 0.3752], ["F", "1a", 0.9498, 0.7339, 0.8617]], "relaxed_in": "r²SCAN+U (U = 2.4 eV on Ni)", "starting_structure": "a calculated one from the Alexandria database"}, "ground_state": {"method": "r²SCAN+U", "program": "dft", "energy_above_hull_meV_per_atom": 40, "band_gap_eV": 0.74, "magnetic_order": "ferrimagnetic", "kind_of_order_is_decided_in_this_method": false}, "notes_on_the_results": {"notes": ["Both edges belong to the majority spin.", "The remaining notes are on the crystal's structure and ground state.", "The magnetic order is undecided, since the lowest states are too close to rank with confidence.", "The gap depends on the order: in r²SCAN+U and on the same k-points, another state, with opposed spins and no net moment, has a gap that is 0.23 eV wider."]}, "run_times": {"this_property": ["HSE06 single point with band energies (10 atoms, 4×4×4 k-mesh, bands at 5 k-points, spin-polarised): 96 s on 16 vCPUs (Intel Xeon)."]}}